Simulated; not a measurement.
{"formula": "Ca3ZnO4", "space_group": "P4/mmm", "property": "Seebeck coefficient against doping and temperature", "of": {"carriers": "holes"}, "method": {"name": "Boltzmann equation at a constant relaxation time, on r²SCAN's bands with spin–orbit coupling", "program": "The DFT code and BoltzTraP2 26.3.1", "known_error": "In our only tests with gaps over 1 eV in r²SCAN, on three oxides and TiCoSb, whose gaps reach 2.2 eV, it fell short of all 14 measured coefficients, typically by a third. Our checks add no k-points between the lines that a note describes, so a value can occasionally be off by several times what they show, above all where many bands cross near an edge, as in a supercell."}, "notes": ["Each mass is that of one parabolic band with as many holes and the same conductivity or Seebeck coefficient.", "The values without an axis are for grains of all orientations side by side.", "While one sign of carrier conducts, the coefficient depends on how the relaxation time changes with energy, and not on its length. The second set of values has scattering in proportion to the density of states, which in doped crystals missed measurements by more, nearly always falling short, and sometimes had the wrong sign.", "Doping only moves the Fermi level in the static crystal's bands, which is crude at 10²¹ per cm³. Phonon drag and polarons are left out, and whether the crystal can be so doped or so heated isn't calculated.", "The remaining notes are on the crystal's structure and ground state.", "The gap in r²SCAN is typically 20 to 30% too narrow, by our tests."], "caution": "Some of these results are doubtful; see the notes after them.", "structure": {"cell": {"a": 3.335, "c": 9.232}, "sites": [["Ca", "1a", 0, 0, 0], ["Ca", "2h", 0.5, 0.5, 0.263], ["Zn", "1b", 0, 0, 0.5], ["O", "1c", 0.5, 0.5, 0], ["O", "1d", 0.5, 0.5, 0.5], ["O", "2g", 0, 0, 0.2666]], "relaxed_in": "r²SCAN", "starting_structure": "a calculated one from the Alexandria database"}, "values": {"net_doping_per_cm3": [1e+18, 1e+19, 1e+20, 1e+21], "seebeck_coefficient_microvolt_per_K": {"300 K": [738, 540, 343, 154], "600 K": [806, 608, 410, 214], "900 K": [841, 643, 444, 247]}, "seebeck_coefficient_with_scattering_by_density_of_states_microvolt_per_K": {"300 K": [691, 493, 298, 123], "600 K": [778, 580, 382, 191], "900 K": [821, 622, 424, 229]}, "seebeck_coefficient_by_axis_microvolt_per_K": {"a": {"300 K": [741, 543, 345, 154], "600 K": [810, 612, 414, 218], "900 K": [847, 649, 451, 253]}, "c": {"300 K": [732, 534, 337, 153], "600 K": [798, 599, 401, 204], "900 K": [826, 628, 429, 230]}}, "conductivity_over_relaxation_time_1e18_per_ohm_m_s": {"300 K": [0.018, 0.18, 1.8, 17], "600 K": [0.015, 0.15, 1.5, 15], "900 K": [0.013, 0.13, 1.3, 13]}, "conductivity_over_relaxation_time_by_axis_1e18_per_ohm_m_s": {"a": {"300 K": [0.019, 0.19, 1.8, 18], "600 K": [0.016, 0.16, 1.6, 15], "900 K": [0.014, 0.14, 1.4, 14]}, "c": {"300 K": [0.017, 0.17, 1.7, 16], "600 K": [0.014, 0.14, 1.4, 13], "900 K": [0.011, 0.11, 1.1, 11]}}, "fermi_level_below_the_valence_band_top_eV": {"300 K": [-0.16, -0.1, -0.04, 0.04], "600 K": [-0.37, -0.25, -0.13, 0.0], "900 K": [-0.6, -0.42, -0.24, -0.05]}, "conductivity_mass_in_electron_masses": {"300 K": [1.6, 1.6, 1.6, 1.6], "600 K": [1.8, 1.8, 1.8, 1.9], "900 K": [2.1, 2.1, 2.1, 2.2]}, "seebeck_mass_in_electron_masses": {"300 K": [6.7, 6.7, 6.6, 6.3], "600 K": [5.6, 5.6, 5.6, 5.4], "900 K": [4.9, 4.9, 4.9, 4.7]}, "highest_power_factor_over_relaxation_time_1e10_W_per_m_K2_s": {"300 K": 41, "600 K": 67, "900 K": 78}, "doping_at_that_power_factor_per_cm3": {"300 K": 9e+20, "600 K": 1e+21, "900 K": 1e+21}, "seebeck_coefficient_at_that_power_factor_microvolt_per_K": {"300 K": 163, "600 K": 214, "900 K": 247}, "gap_of_these_bands_eV": 3.0}, "ground_state": {"method": "r²SCAN", "program": "dft", "energy_above_hull_meV_per_atom": 84, "magnetic_order": "none"}, "notes_on_the_results": {"notes": ["The bands have a gap of 3.00 eV, against a gap of 3.00 eV without spin–orbit coupling.", "Within 0.3 eV of their top, the valence bands have maxima at a point near k = (0.21, 0.21, 0.5) (4 valleys), at X (2 valleys, 0.02 eV lower), at R (2 valleys, 0.10 eV lower) and at Γ (one valley, shared by 2 bands, 0.29 eV lower). Here k is in the reciprocal axes of the conventional cell. Valleys with a barrier of under 15 meV between them count as one. Where two bands cross, the interpolation can make the crossing look like a valley.", "The sums count the calculated bands' states within 1.2 eV of the band edges, with BoltzTraP2's limit on the Fermi function's argument (fd._FD_XMAX) set to 60. For the second set, our script finds the mean squared velocity at each energy in bins of 0.005 meV, on up to eight randomly shifted k-meshes.", "BoltzTraP2 interpolated the bands from 605 k-points that symmetry leaves distinct, and misses further points near the edges by about 1 meV. The crystal's lattice planes lie up to 9.2 Å apart, so each k-point near a band edge was put on a line of 12 across the zone, at right angles to those planes. As a check, the sums were repeated with lines of half as many, and with a Fourier series that is smoother from one line to the next, each time with other random shifts. That changes the given tables of Seebeck coefficients and conductivities by 1% or less, with a coefficient's size taken as at least 86 μV/K and at most 500.", "The highest power factor is sought among the dopings of 10¹⁷ to 10²¹ per cm³ that give the coefficient the carriers' own sign, and leave the Fermi level within 0.5 eV of the gap. At 600 and 900 K it is still rising at one of those limits."]}, "run_times": {"this_property": ["r²SCAN+SOC single point with band energies, 3 runs (8 atoms, 100 k-points): from 8 s (bands at 50 k-points) to 14 s (bands at 163 k-points) on 16 vCPUs, summing to 32 s.", "r²SCAN+SOC single point with band energies, 2 runs (8 atoms, 100 k-points, bands at 181 k-points): 60 s to 2.3 min each on 4 vCPUs (Intel Xeon).", "BoltzTraP2, band interpolation and Boltzmann transport, 3 runs (8 atoms, 10 bands): from 24 s (385 irreducible k-points) to 25 s (605 irreducible k-points) on 4 vCPUs (AMD EPYC), summing to 73 s.", "BoltzTraP2, band interpolation and search for valleys (8 atoms, 10 bands, 249 irreducible k-points): 3 s on 4 vCPUs (Intel Xeon).", "Together these used 27 vCPU-minutes."]}}